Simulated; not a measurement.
{"formula": "MgMnBr4", "space_group": "P2/m", "property": "orbital make-up of the electronic states", "method": {"name": "r²SCAN+U+rVV10 (U = 1.7 eV on Mn), with Löwdin's projections of the states", "program": "our DFT code", "known_error": "In our tests on eleven compounds of Cr to Ni, VASP's U, which acts on other orbitals than our DFT code's, gave the d states 1 to 9 points more of the valence edge, in one made the lowest empty state another band's, and moved the d states' centre up by up to 0.4 eV and the anion's p down by up to 0.6 in the five where those were compared, while another choice of orbitals often changes a share by 10 to 60% of itself."}, "notes": ["Our DFT code projects the states on free atoms' orbitals, made orthogonal by Löwdin's method, and our own script averages over energy, so counts and shares are approximate.", "A shell's centre is the mean energy of the middle 80% of its filled states, over all its element's atoms, and its marks are the means around their 10% and 90% points. Its count includes its share of the bonds, so a formally empty shell has one too.", "Energies are from the valence-band top, and states are counted down to −12 eV, or −17 for Br 4p. A shell may have gaps between its marks, so its centre is a mean and needn't be a level. Weight in a distant band can pull a mark far out, and the centre too.", "The U lowers the filled states of the shell that it acts on and raises the empty ones, so these figures depend on its size.", "The shares of the highest filled and the lowest empty state are means over any states that are degenerate with them. Those within 0.3 eV can differ, since a flatter band nearby can outweigh that state.", "The rest of the states lies in shells that aren't named, such as most elements' outer s, or in no orbital, as between the atoms. Most metals' empty p shells aren't projected on, so their neighbours' counts and shares take in part of that weight.", "These states are calculated without spin–orbit coupling, which would split Br 4p.", "The remaining notes are on the crystal's structure and ground state.", "In our tests on five chlorides and bromides, the gap in r²SCAN with a U was up to 1.5 eV too narrow.", "r²SCAN+U+rVV10 can choose the wrong magnetic order, or give one to a crystal that really has none."], "values": {"filled_shells": {"Mn 3d": {"electrons_per_atom": 5.2, "centre_eV": -3.19, "lower_mark_eV": -4.1, "upper_mark_eV": -1.1}, "Br 4p": {"electrons_per_atom": 5.6, "centre_eV": -2.17, "lower_mark_eV": -3.9, "upper_mark_eV": -0.8}}, "shares_within_0.3_eV_of_the_valence_band_top_percent": {"Br 4p": 76, "Mn 3d": 23, "the rest": 1}, "shares_within_0.3_eV_of_the_conduction_band_bottom_percent": {"Mn 3d": 88, "Br 4p": 2, "the rest": 10}, "shares_of_the_highest_filled_state_percent": {"Br 4p": 79, "Mn 3d": 21}, "shares_of_the_lowest_empty_state_percent": {"Mn 3d": 87, "Br 4p": 1, "the rest": 12}}, "structure": {"cell": {"a": 6.66, "b": 3.844, "c": 6.255, "beta": 90}, "sites": [["Mg", "1a", 0, 0, 0], ["Mn", "1e", 0.5, 0.5, 0], ["Br", "2m", 0.3311, 0, 0.242], ["Br", "2n", 0.1643, 0.5, 0.7596]], "relaxed_in": "r²SCAN+U+rVV10 (U = 1.7 eV on Mn)", "starting_structure": "a calculated one from the Alexandria database"}, "ground_state": {"method": "r²SCAN+U+rVV10", "program": "our DFT code", "energy_above_hull_meV_per_atom": 0, "magnetic_order": "antiferromagnetic"}, "run_times": {"this_property": ["Our DFT code, r²SCAN+U+rVV10 single point with density of states (12 atoms, 63 k-points, 540-point k-mesh for the density of states, spin-polarised): 68 s on 16 vCPUs (Intel Xeon)."]}}